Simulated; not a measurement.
{"formula": "Mn(SO4)Cl", "space_group": "C2/c", "property": "magnetic ordering temperature, exchange couplings and magnons", "method": {"name": "r²SCAN+U (U = 1.7 eV on Mn) fit to collinear orders' energies, with a classical Monte Carlo", "program": "The DFT code and UppASD 6.0.2", "known_error": "On oxides and fluorides with a U it was mostly too low, and came within a quarter of the measured ordering temperature for 7 of 9 in our first test but only 1 of 11 in a second, where it gave 0.1 to 2 times the measured one, and it was far too high for a ferromagnetic iodide."}, "notes": ["These values belong to the calculated collinear order, which may well not be the real one, and another order would have others.", "The couplings are from the energies of collinear orders, with the relaxed crystal held. 20 runs were made, in cells of up to 28 atoms. The k-meshes have 24 to 45 points.", "The model leaves out anisotropy, which can hold a collinear order against a small gain.", "The Curie–Weiss temperature is much rougher than an ordering temperature, and can have the wrong sign where couplings compete.", "A coupling's neighbours are the number of such pairs that an atom of its first site has, on average.", "With the same couplings, quantum spins S would have mean-field and Curie–Weiss temperatures (S + 1)/S times as large as these classical ones.", "With a U the couplings and magnons may still be too strong. Classical spins order too low, which can hide that in the temperature.", "The remaining notes are on the crystal's structure and ground state.", "In our tests on oxides, the gap in r²SCAN with a U missed measured ones by 0.5 eV on average, and was about as often too wide as too narrow.", "r²SCAN+U can choose the wrong magnetic order, or give one to a crystal that really has none."], "caution": "Some of these results are doubtful; see the notes after them.", "values": {"neel_temperature_K": null, "mean_field_temperature_K": null, "curie_weiss_temperature_K": 20, "model_keeps_the_order": false, "magnon_bandwidth_meV": null, "mean_spins_with_what_they_induce_μB": {"Mn": 4.0}, "chief_couplings": [{"pair": "Mn–Mn", "distance_Å": 4.0, "neighbours": 2, "spins": "parallel", "J_meV": 3.44}, {"pair": "Mn–Mn", "distance_Å": 5.39, "neighbours": 2, "spins": "half opposed", "J_meV": -1.06}, {"pair": "Mn–Mn", "distance_Å": 5.39, "neighbours": 2, "spins": "half opposed", "J_meV": 0.04}, {"pair": "Mn–Mn", "distance_Å": 5.42, "neighbours": 4, "spins": "half opposed", "J_meV": 0.25}, {"pair": "Mn–Mn", "distance_Å": 6.49, "neighbours": 2, "spins": "opposed", "J_meV": -0.42}, {"pair": "Mn–Mn", "distance_Å": 7.67, "neighbours": 2, "spins": "opposed", "J_meV": -0.01}, {"pair": "Mn–Mn", "distance_Å": 7.85, "neighbours": 2, "spins": "half opposed", "J_meV": 0.04}, {"pair": "Mn–Mn", "distance_Å": 8.0, "neighbours": 2, "spins": "parallel", "J_meV": 0.07}]}, "structure": {"cell": {"a": 7.58, "b": 7.651, "c": 7.665, "beta": 116.69}, "sites": [["Mn", "4c", 0.25, 0.25, 0], ["S", "4e", 0, 0.0732, 0.25], ["Cl", "4e", 0, 0.591, 0.25], ["O", "8f", 0.0318, 0.1784, 0.1087], ["O", "8f", 0.1787, 0.0417, 0.8493]], "relaxed_in": "r²SCAN+U (U = 1.7 eV on Mn)", "starting_structure": "a calculated one, made by putting other elements into a structure from the Materials Project or the Crystallography Open Database and relaxing it with the learned potential PET-OMat"}, "ground_state": {"method": "r²SCAN+U", "program": "dft", "energy_above_hull_meV_per_atom": 14, "magnetic_order": "antiferromagnetic"}, "notes_on_the_results": {"notes": ["They are fitted to E = −Σ J e·e over pairs of unit vectors, so a positive J favours parallel spins. There are 10 couplings, out to 8.0 Å, which take in those of longer bonds. Of the couplings, 2 are too small to tell from none, and taken as none. The fit has no separate term for 2 bonds within that reach, the shortest at 7.65 Å, so their couplings are either missing or taken in by others. The fit misses the energies by 0.01 meV per spin, where those energies span 8.4 meV per spin.", "All of one atom's couplings add up to: Mn +7.88 meV. In such a sum each counts as positive where it favours this order. In the model, parallel spins lie 1.3 meV per spin above this order, with the structure held.", "Cooled in UppASD, the model ends in a spiral or canted state, 0.17 meV per spin below this order. That gain is 4.0% of the cooled state's energy. In that state the Mn–Mn pairs at 5.39 Å that are parallel in this order have a mean cosine of 0.00, and the Mn–Mn pairs at 5.39 Å that are opposed in this order have a mean cosine of 0.00.", "In a classical Monte Carlo (UppASD) the cooled state orders at 11 K, against 32 K in mean field. Since that state isn't the collinear order that was calculated, neither of its temperatures is given as a value."]}, "run_times": {"this_property": ["r²SCAN+U single point, 18 runs (28 atoms, spin-polarised): from 5 s (30 k-points) to 32 s (24 k-points) on 16 vCPUs, summing to 4.7 min.", "r²SCAN+U single point, 2 runs (14 atoms, 45 k-points, spin-polarised): 17 to 25 s each on 4 vCPUs (Intel Xeon).", "UppASD, classical Heisenberg Monte Carlo temperature scan with the model's ground state (4 spins and 36 couplings per cell, supercells of some thousands of spins): 23 s on 16 vCPUs (AMD EPYC).", "Together these used 83 vCPU-minutes."]}}